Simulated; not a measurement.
{"formula": "Fe2HfGe", "space_group": "Fm-3m", "property": "surface energy and band edges", "of": {"face": "(1 0 0)", "termination": "half a plane of Fe, with HfGe at 1.48 Å beneath it as cut"}, "method": {"name": "r²SCAN on a slab", "program": "dft"}, "notes": ["The cut leaves half of one plane on each side, and a face that ends in a whole plane can have very different values.", "The cut breaks 22.7 Fe–Ge (2.57 Å), 22.7 Fe–Hf (2.57 Å) and 11.3 Hf–Ge (2.97 Å) bonds per nm², besides 22.7 Fe–Fe (2.97 Å) contacts, for the two new faces together.", "The slab is bare and stoichiometric. A learned potential (PET-OMat) chose its cut and starting positions, from which r²SCAN relaxed it, with its middle held.", "The values leave out spin–orbit coupling.", "The remaining notes are on the crystal's structure and ground state.", "r²SCAN puts the magnetic metals Cr, Fe and Co too low in energy beside many of their compounds, so one that has been made can seem unstable, most of all where that element is among its competing phases.", "In an intermetallic compound, boride, carbide or silicide of a transition metal, the gap in r²SCAN can be too wide as well as too narrow.", "r²SCAN can choose the wrong magnetic order, or give one to a crystal that really has none."], "caution": "Some of these results are doubtful; see the notes after them.", "structure": {"cell": {"a": 5.938}, "sites": [["Fe", "8c", 0.25, 0.25, 0.25], ["Hf", "4a", 0, 0, 0], ["Ge", "4b", 0.5, 0.5, 0.5]], "relaxed_in": "r²SCAN", "starting_structure": "a calculated one from the Alexandria database", "slab": {"atoms": 56, "thickness_A": 20.8, "surface_cell": {"a": 4.2, "b": 8.4, "gamma": 90.0}}}, "values": {"surface_energy_J_per_m2": null, "ionisation_energy_eV": null, "electron_affinity_eV": null}, "ground_state": {"method": "r²SCAN", "program": "dft", "energy_above_hull_meV_per_atom": 275, "magnetic_order": "antiferromagnetic"}, "notes_on_the_results": {"notes": ["Those differ slightly, which adds to the error of any difference between the runs, and can by itself fail a check.", "The slab, or the cell that it's set against, may not have kept the crystal's state of spins and orbitals, since the slab has under a quarter of that cell's gap. So its figures are unreliable, and none is given as a value."], "on_the_method": {"known_error": "None applies, since it gives no value."}}, "run_times": {"this_property": ["The learned potential PET-OMat, first guess at the structure, which DFT may not use (4 atoms): 13 s on 4 vCPUs (AMD EPYC).", "The learned potential PET-OMat, screening and relaxations of candidate slabs, 3 runs (at most 96 atoms): from 28 s (1 face) to 81 s (7 faces) on 16 vCPUs (AMD EPYC), summing to 2.4 min.", "r²SCAN relaxation in a fixed cell, 6 runs (spin-polarised, cell with vacuum): from 1.9 min (36 atoms, 63 k-points, 4 steps) to 17 min (56 atoms, 45 k-points, 4 steps) on 16 vCPUs, summing to 36 min.", "r²SCAN single point, 8 runs (spin-polarised): from 82 s (28 atoms, 49 k-points, cell with vacuum) to 11 min (28 atoms, 169 k-points, cell with vacuum) on 16 vCPUs, summing to 42 min.", "r²SCAN single point, 6 runs (spin-polarised): from 64 s (4 atoms, 490 k-points) to 10 min (4 atoms, 4,030 k-points) on 4 vCPUs (Intel Xeon), summing to 32 min.", "HSE06 single point with band energies (4 atoms, 5×5×5 k-mesh, bands at 3 k-points, spin-polarised): 26 s on 16 vCPUs (Intel Xeon).", "r²SCAN single point with band energies, 2 runs (4 atoms, bands at 1 k-point, spin-polarised): 17 s (5×5×5 k-mesh) and 22 s (7×7×7 k-mesh) on 4 vCPUs (Intel Xeon).", "HSE06 single point, 2 runs (spin-polarised, cell with vacuum): 14 min (24 atoms, 20 k-points) and 28 min (20 atoms, 25 k-points) on 16 vCPUs (Intel Xeon).", "r²SCAN single point, 5 runs (spin-polarised, cell with vacuum): from 4.8 min (20 atoms, 25 k-points) to 25 min (28 atoms, 169 k-points) on 16 vCPUs, summing to 65 min.", "r²SCAN relaxation in a fixed cell, with its SCF unconverged (20 atoms, 36 k-points, spin-polarised, cell with vacuum): 3.5 min on 16 vCPUs (Intel Xeon).", "r²SCAN relaxation in a fixed cell, 3 runs (spin-polarised, cell with vacuum): from 9.9 min (20 atoms, 81 k-points, 3 steps) to 30 min (28 atoms, 81 k-points, 3 steps) on 16 vCPUs, summing to 61 min.", "HSE06 single point, with its SCF unconverged (40 atoms, 15 k-points, spin-polarised, cell with vacuum): 29 min on 16 vCPUs (Intel Xeon).", "HSE06 single point, unfinished (40 atoms, 15 k-points, spin-polarised, cell with vacuum): 6.3 h on 16 vCPUs (Intel Xeon).", "Together these used 178 vCPU-hours.", "These runs were for 4 cuts of its faces together."]}}